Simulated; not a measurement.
{"material": "amorphous SiO₂/largely crystalline HfO₂ with an oxide layer of 75% Ba and 25% Ca", "family": "dipole layers between amorphous silica and largely crystalline hafnia", "design": {"dopant": "Ca", "codopant": "Ba", "share": 75}, "added_cations_1e14_per_cm2": {"Ba": 5.44, "Ca": 1.81}, "method": "Learned potentials made this structure. NEP89 quenched the two films, and PET-MAD relaxed them, and then, with every mass set to 25 u, melted the middle of the stack at 5000 K, held it at 3200 K for 4.5 ps, cooled it to 1400 K in 9 ps and then to 100 K, and relaxed it. r²SCAN at 500 eV (PAW, Γ point, dipole correction) then relaxed it for up to 12 steps, towards 0.12 eV/Å. Atoms tagged 0 stayed where the potentials put them, and those tagged 2 moved as one body. The undoped stacks' and crystalline oxides' values were calculated beforehand in the DFT code, with the same PAW files. A threshold shift is the vacuum step of a blank, which is the same stack with a layer of HfO₂, less this stack's.", "check_against_measurements": "This method missed its check: for six elements, differences between mean shifts were 0.32 V off, where 0.25 was allowed and predicting no change gives 0.44. That supports a large change's direction, and not its size. The other quantities are unchecked. No measured shift was compared for Ba. No measured shift was compared for Ca.", "limits": "There is no silicon channel, gate metal or fixed charge, and the layer was put at the interface by hand. The potentials have no explicit long-range electrostatics. PET-MAD's energies favour large dipoles more than r²SCAN's do, so it probably exaggerates differences between layers. The slab's free faces can set its gap. The melt's height is fixed by an assumed volume for each oxide, which the added thickness mostly repeats.", "note": "This is one small glass. Its step scatters from glass to glass by 0.6 to 1.2 V, depending on the layer, so only the mean of many is a prediction. A state's shares are as the DFT code divides it among the atoms, and another division would give other shares.", "zero_of_the_shifts": "The blank only adds HfO₂ to HfO₂, which should shift nothing, yet its vacuum step lies 0.26 ± 0.05 V from that of the stack with no layer, for an unknown cause. So the zero of these shifts is unsure by about that much, and those from the blank were mostly more negative than the measured ones.", "threshold_shift_of_all_cells_V": {"mean": -1.33, "standard_error": 0.085, "cells": 128, "mean_from_the_stack_with_no_layer": -1.065}, "r2SCAN": {"vacuum_step_hafnia_less_silica_eV": -0.78, "slab_gap_eV": 3.818, "highest_filled_state_shares": {"Si": 0.0, "O": 0.92, "Hf": 0.01, "Ba": 0.05, "Ca": 0.02}, "lowest_empty_state_shares": {"Si": 0.04, "O": 0.58, "Hf": 0.18, "Ba": 0.13, "Ca": 0.07}, "threshold_shift_V": -0.639, "largest_force_left_eV_per_angstrom": 0.092, "dopants": {"Ba": {"effective_coordination_number": 5.42, "oxygen_bond_angstrom": 2.709, "share_of_its_oxygens_on_Si": 0.37, "share_of_its_oxygens_on_Hf": 0.67}, "Ca": {"effective_coordination_number": 4.56, "oxygen_bond_angstrom": 2.36, "share_of_its_oxygens_on_Si": 0.3, "share_of_its_oxygens_on_Hf": 0.6}}, "Si_O_Si_bridges": 46, "oxygens_on_one_Si": 5, "O_O_bonds": 0}, "structure_from_the_learned_potentials": {"cell_angstrom": [10.5, 10.5, 29.0], "elements": "Si O O Si Si Si Si O O Si Si O Si O O O O O O Si O O Si O O O O Si O Si O Si O O O O O O Si O O O Si O Si O Si Si O Si O Si Si O O Si O O O O O O O Si O Si O O O O O O O O O Hf Hf Hf O O O Hf O Hf O Hf O Hf Hf Hf O O O Hf O O Hf Hf O O Hf Hf O O O Hf O O Hf O O Hf O O O O O Hf Hf O O Hf O O Hf O O Hf Hf O O O O O O O O O O O Hf O O O O O Ba O O Ba Ca Ba Ba Ba Ca O Ba O O O", "tags": "0001100000110101011101100110010111110111010011111000110111100100101010101212122222122221221121121121212111221112112121221122122221112112112111221111111111111111", "positions_angstrom": [[0.76, 0.581, 5.725], [4.452, 4.374, 7.891], [8.65, 3.185, 6.614], [4.94, 4.27, 11.592], [9.552, 5.046, 10.334], [4.683, 7.5, 6.424], [5.706, 1.906, 5.818], [0.191, 9.733, 6.432], [2.17, 0.05, 5.073], [8.631, 1.666, 6.025], [6.425, 6.756, 10.456], [4.801, 7.045, 10.073], [9.533, 9.768, 7.574], [9.908, 3.94, 14.944], [4.379, 6.017, 5.812], [1.287, 4.762, 13.395], [1.183, 1.844, 6.65], [1.831, 0.176, 10.572], [3.268, 5.987, 14.754], [9.652, 2.209, 11.964], [5.341, 3.475, 5.553], [5.757, 10.051, 9.084], [6.621, 1.643, 12.575], [3.704, 10.429, 7.328], [3.813, 7.754, 7.78], [4.319, 9.662, 11.265], [0.363, 6.056, 10.626], [9.352, 4.511, 7.218], [2.787, 3.875, 5.914], [2.633, 5.659, 13.311], [4.206, 8.718, 5.434], [0.706, 3.42, 14.16], [10.244, 9.852, 9.041], [6.118, 1.158, 14.024], [9.725, 3.646, 11.225], [6.559, 0.444, 11.472], [7.197, 1.58, 5.275], [6.675, 8.303, 11.079], [3.288, 4.258, 8.989], [8.333, 5.906, 10.933], [8.646, 0.603, 7.268], [4.069, 3.818, 10.326], [1.56, 3.396, 6.862], [2.054, 3.38, 8.407], [3.457, 7.157, 9.231], [6.009, 5.488, 11.465], [1.219, 7.356, 11.082], [3.344, 0.544, 11.03], [2.262, 7.965, 9.992], [7.62, 7.162, 7.573], [9.89, 1.242, 5.032], [4.726, 0.668, 8.358], [5.864, 9.684, 10.675], [3.452, 1.211, 12.458], [8.622, 8.436, 7.57], [0.322, 10.141, 10.514], [7.05, 6.691, 8.978], [3.956, 1.256, 9.66], [5.802, 3.023, 12.184], [9.582, 4.357, 8.814], [0.354, 4.46, 6.583], [0.305, 8.719, 11.417], [4.675, 0.869, 5.098], [4.265, 4.461, 6.267], [9.871, 0.799, 11.177], [3.661, 10.243, 5.702], [2.696, 5.732, 9.153], [8.454, 5.859, 6.989], [2.108, 6.972, 12.447], [5.608, 1.663, 7.435], [1.911, 2.904, 15.1], [6.298, 7.531, 6.686], [3.777, 2.134, 17.309], [6.472, 1.649, 23.966], [7.541, 8.217, 19.368], [5.034, 1.648, 22.44], [7.434, 4.863, 17.542], [10.289, 5.143, 22.436], [6.146, 10.397, 22.153], [8.917, 5.142, 23.904], [3.62, 6.903, 21.961], [10.284, 1.647, 22.437], [4.612, 10.126, 18.408], [5.032, 8.649, 22.446], [3.618, 10.401, 21.958], [7.619, 10.396, 23.538], [8.878, 3.388, 21.953], [2.868, 6.922, 20.04], [7.622, 6.895, 23.538], [7.623, 3.392, 23.536], [4.069, 7.33, 18.488], [3.988, 4.737, 17.308], [3.661, 8.653, 23.918], [1.023, 3.477, 19.734], [8.808, 3.474, 18.13], [8.872, 6.898, 21.953], [3.25, 0.217, 19.847], [6.41, 10.289, 19.422], [1.22, 8.648, 23.965], [1.927, 5.31, 19.368], [2.369, 6.898, 23.542], [8.136, 3.156, 19.963], [6.155, 3.396, 22.145], [10.14, 2.089, 20.284], [2.019, 0.082, 18.126], [4.274, 3.322, 18.776], [0.906, 3.395, 22.145], [6.478, 5.144, 23.966], [1.762, 1.567, 16.687], [6.167, 6.516, 17.473], [7.01, 4.332, 15.708], [2.371, 3.395, 23.539], [2.612, 2.25, 19.826], [2.443, 8.836, 20.06], [0.898, 6.897, 22.152], [5.258, 8.653, 20.409], [0.896, 10.398, 22.152], [9.064, 6.791, 19.769], [2.367, 10.399, 23.542], [8.913, 8.647, 23.908], [8.977, 6.334, 17.762], [4.173, 6.581, 16.557], [3.662, 1.648, 23.914], [3.627, 3.394, 21.957], [5.905, 6.902, 19.531], [6.147, 6.898, 22.154], [1.226, 5.145, 23.965], [10.283, 8.648, 22.438], [5.038, 5.145, 22.441], [2.351, 7.656, 16.67], [7.62, 1.305, 19.949], [10.22, 8.297, 20.286], [8.869, 10.398, 21.951], [4.649, 5.433, 20.264], [4.989, 1.34, 20.223], [6.473, 8.647, 23.968], [2.873, 0.046, 15.506], [0.037, 0.673, 16.196], [1.22, 1.651, 23.967], [7.376, 10.317, 17.681], [3.372, 9.355, 17.018], [7.402, 5.446, 19.8], [3.666, 5.146, 23.91], [8.912, 1.642, 23.911], [3.827, 4.744, 12.675], [6.258, 3.458, 18.62], [9.887, 10.399, 18.99], [10.044, 4.992, 20.327], [1.002, 3.062, 17.813], [8.274, 1.84, 15.955], [4.39, 10.164, 13.857], [4.558, 3.203, 15.062], [8.289, 5.706, 13.714], [0.74, 5.454, 16.791], [7.493, 8.258, 16.717], [8.194, 2.099, 12.704], [0.311, 9.219, 14.523], [8.9, 7.826, 14.999], [0.291, 2.225, 13.12], [4.87, 8.461, 15.888]]}, "structure_after_r2SCAN": {"cell_angstrom": [10.5, 10.5, 29.0], "elements": "Si O O Si Si Si Si O O Si Si O Si O O O O O O Si O O Si O O O O Si O Si O Si O O O O O O Si O O O Si O Si O Si Si O Si O Si Si O O Si O O O O O O O Si O Si O O O O O O O O O Hf Hf Hf O O O Hf O Hf O Hf O Hf Hf Hf O O O Hf O O Hf Hf O O Hf Hf O O O Hf O O Hf O O Hf O O O O O Hf Hf O O Hf O O Hf O O Hf Hf O O O O O O O O O O O Hf O O O O O Ba O O Ba Ca Ba Ba Ba Ca O Ba O O O", "tags": "0001100000110101011101100110010111110111010011111000110111100100101010101212122222122221221121121121212111221112112121221122122221112112112111221111111111111111", "positions_angstrom": [[0.76, 0.581, 5.725], [4.452, 4.374, 7.891], [8.65, 3.185, 6.614], [4.866, 4.312, 11.598], [9.448, 5.096, 10.303], [4.683, 7.5, 6.424], [5.706, 1.906, 5.818], [0.191, 9.733, 6.432], [2.17, 0.05, 5.073], [8.631, 1.666, 6.025], [6.399, 6.763, 10.44], [4.734, 7.052, 10.102], [9.533, 9.768, 7.574], [9.646, 4.212, 14.631], [4.379, 6.017, 5.812], [1.146, 4.77, 13.031], [1.183, 1.844, 6.65], [1.755, 0.252, 10.574], [2.901, 6.053, 14.64], [9.476, 2.25, 11.925], [5.341, 3.475, 5.553], [5.732, 10.059, 9.094], [6.458, 1.662, 12.594], [3.704, 10.429, 7.328], [3.813, 7.754, 7.78], [4.209, 9.683, 11.219], [0.236, 6.133, 10.537], [9.352, 4.511, 7.218], [2.787, 3.875, 5.914], [2.454, 5.708, 13.145], [4.206, 8.718, 5.434], [0.471, 3.603, 13.962], [10.238, 9.894, 9.016], [5.942, 1.208, 14.045], [9.501, 3.707, 11.215], [6.427, 0.459, 11.496], [7.197, 1.58, 5.275], [6.608, 8.317, 11.075], [3.275, 4.274, 8.982], [8.22, 6.006, 10.834], [8.646, 0.603, 7.268], [4.024, 3.833, 10.326], [1.56, 3.396, 6.862], [2.054, 3.38, 8.407], [3.413, 7.176, 9.224], [5.964, 5.498, 11.452], [1.113, 7.426, 10.972], [3.287, 0.594, 10.994], [2.164, 8.006, 9.875], [7.62, 7.162, 7.573], [9.89, 1.242, 5.032], [4.726, 0.668, 8.358], [5.774, 9.688, 10.69], [3.402, 1.3, 12.399], [8.622, 8.436, 7.57], [0.252, 10.22, 10.495], [6.941, 6.708, 8.928], [3.917, 1.278, 9.621], [5.696, 3.065, 12.207], [9.582, 4.357, 8.814], [0.354, 4.46, 6.583], [0.214, 8.783, 11.357], [4.675, 0.869, 5.098], [4.265, 4.461, 6.267], [9.754, 0.859, 11.112], [3.661, 10.243, 5.702], [2.663, 5.742, 9.133], [8.454, 5.859, 6.989], [2.015, 7.043, 12.3], [5.608, 1.663, 7.435], [1.604, 3.178, 15.018], [6.298, 7.531, 6.686], [3.231, 2.418, 17.306], [5.852, 1.972, 23.765], [6.946, 8.544, 19.17], [4.414, 1.971, 22.239], [6.87, 5.166, 17.396], [9.67, 5.466, 22.235], [5.527, 10.72, 21.952], [8.297, 5.465, 23.703], [3.001, 7.226, 21.76], [9.664, 1.971, 22.236], [4.084, 10.426, 18.207], [4.412, 8.972, 22.245], [2.999, 10.724, 21.756], [7.0, 10.72, 23.337], [8.259, 3.711, 21.752], [2.254, 7.221, 19.843], [7.002, 7.219, 23.337], [7.003, 3.716, 23.335], [3.47, 7.639, 18.285], [3.556, 4.997, 17.216], [3.041, 8.976, 23.717], [0.387, 3.768, 19.512], [8.265, 3.813, 17.993], [8.253, 7.221, 21.752], [2.696, 0.53, 19.649], [5.887, 10.543, 19.165], [0.6, 8.971, 23.764], [1.329, 5.598, 19.142], [1.75, 7.221, 23.341], [7.514, 3.437, 19.79], [5.536, 3.719, 21.944], [9.508, 2.4, 20.094], [1.488, 0.304, 17.938], [3.733, 3.614, 18.766], [0.286, 3.719, 21.944], [5.858, 5.467, 23.765], [1.302, 1.833, 16.554], [5.626, 6.828, 17.298], [6.592, 4.602, 15.547], [1.752, 3.719, 23.338], [1.936, 2.507, 19.688], [1.866, 9.132, 19.854], [0.279, 7.221, 21.951], [4.652, 8.972, 20.209], [0.277, 10.722, 21.95], [8.471, 7.095, 19.594], [1.748, 10.722, 23.341], [8.293, 8.971, 23.707], [8.398, 6.635, 17.588], [3.662, 6.796, 16.393], [3.043, 1.971, 23.713], [3.008, 3.717, 21.756], [5.308, 7.222, 19.348], [5.528, 7.222, 21.953], [0.606, 5.468, 23.764], [9.664, 8.972, 22.237], [4.419, 5.468, 22.24], [1.807, 7.879, 16.387], [7.031, 1.578, 19.719], [9.632, 8.599, 20.08], [8.249, 10.722, 21.75], [4.042, 5.738, 20.063], [4.38, 1.725, 20.023], [5.853, 8.97, 23.767], [2.477, 0.321, 15.396], [-0.386, 0.907, 15.987], [0.6, 1.974, 23.766], [6.882, 10.582, 17.451], [2.842, 9.556, 16.886], [6.8, 5.787, 19.63], [3.046, 5.47, 23.709], [8.293, 1.966, 23.71], [3.761, 4.856, 12.651], [5.72, 3.761, 18.498], [9.369, 10.699, 18.815], [9.453, 5.322, 20.138], [0.397, 3.304, 17.601], [7.931, 2.14, 15.832], [4.146, 10.259, 13.909], [4.228, 3.296, 15.065], [7.935, 5.915, 13.592], [0.162, 5.761, 16.591], [7.07, 8.502, 16.518], [8.047, 2.078, 12.697], [-0.029, 9.459, 14.372], [8.583, 8.0, 14.88], [0.123, 2.279, 13.063], [4.361, 8.693, 15.709]]}, "run_times": ["melt and quench of 2 cells with the learned potential PET-MAD, 64 runs (160 atoms): 2,040 to 4,809 s each on 4 vCPUs (AMD EPYC, Intel Xeon).", "r²SCAN relaxation, 128 runs (160 atoms): 93 to 1,182 s each on 16 vCPUs (AMD EPYC, Intel Xeon).", "HSE06 single point, 4 runs (160 atoms): 399 to 710 s each on 16 vCPUs (AMD EPYC, Intel Xeon)."]}